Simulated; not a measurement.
{"material": "amorphous Ag₁₁Ge₆Te₈₃", "family": "selector and phase-change alloys", "design": {"base": "Te", "second": "Ge", "second_percent": 6, "third": "Ag", "third_percent": 11, "fourth": null, "fourth_percent": 0}, "nominal_atomic_percent": {"Ag": 11.0, "Ge": 6.0, "Te": 83.0}, "method": "One cell of this glass, which learned potentials quenched from the melt and DFT then relaxed. One cell's values scatter about the glass's. The melts were cooled under a load, which was chosen to bring six trial glasses near their measured densities. So fast a quench leaves more disorder than a real glass has, and the composition may really crystallise or unmix. VASP then calculated the cells in r²SCAN+rVV10 at one k-point, without spin. A cell counts as relaxed if no force is over 0.15 eV/Å. A learned potential proposes how the ions follow a strain or a field, and directions in which it slides are pinned. That can leave one cell's modulus a fifth too high. The moduli are Voigt's averages, an upper bound. Neighbours are counted within 0.4 Å of the sum of their covalent radii but not across four-membered rings, and their means are over the atoms. The mean bond length averages each kind of bond's median. The formation energy is from the elements' crystals and molecules, whose runs had their own cutoff and k-meshes, with no correction. The electrons' responses are plain r²SCAN's. The spectrum is of independent electrons on a finer mesh, with the empty bands raised by HSE06's shift. Tauc's line is fitted where α is 100,000 to 400,000 per cm. The index is at 1550 nm, from that spectrum alone. The index leaves out the defects' absorption, below the Tauc gap or under 0.25 eV in r²SCAN. A nearly gapless cell's index can be a fifth from the others'.", "check_against_measurements": {"summary": "Against measurements on chalcogenide films and glasses, this method's mean error, and its root-mean-square error in a change, were: density 3% low and 4% (32 cases, and 1 with no value); Young's modulus 14% low and 20% (32 cases); index 7% high and 11% (18 cases); dielectric constant κ 4% high and 24% (8 cases, and 2 with no value); Tauc gap 22% low and 29% (27 cases). Over amorphous materials of all sorts, they were 1% high and 2% for 50 bond lengths, and 1% high and 13% for 53 coordination numbers. Between like materials the Tauc gap did no better than predicting no change. There were too few cases to judge dielectric constant κ. No formation energy or thermal conductivity was compared.", "properties": {"density": {"bar": "met", "least_change_taken_as_resolved": "10%"}, "Young's modulus": {"bar": "missed, with an error in a change of 20%, against a bar of 13% and 44% for predicting no change", "least_change_taken_as_resolved": "22%"}, "refractive index": {"bar": "missed, with an error in a change of 11%, against a bar of 3.5% and 22% for predicting no change", "least_change_taken_as_resolved": "13%"}, "mean bond length": {"bar": "missed, with an error in a change of 2.7% among films, against a bar of 2% and 22% for predicting no change", "least_change_taken_as_resolved": "4%"}, "mean coordination number": {"bar": "missed, with an error in a change of 13% (15% among films), against a bar of 10% and 69% for predicting no change", "least_change_taken_as_resolved": "17%"}}, "failed": {"Tauc gap, between like materials": "an error in a change of 29%, against a bar of 9% and 24% for predicting no change"}}, "atoms_in_the_cell": {"Ag": 12, "Ge": 6, "Te": 85}, "density_g_per_cm3": 6.207, "youngs_modulus_gpa": 26.975, "mean_coordination": 2.951, "mean_bond_length_angstrom": 2.845, "formation_energy_ev_per_atom": 0.074, "refractive_index": 5.527, "bulk_modulus_gpa": 24.57, "shear_modulus_gpa": 10.241, "hse06_gap_between_levels_at_gamma_ev": 0.335, "failures": ["It gave no response to a field. Its gap in r²SCAN is under 0.25 eV, which is too narrow for a finite field."], "structure_from_the_learned_potential": {"cubic_cell_side_angstrom": 14.786, "positions_angstrom": {"Ag": [[5.876, 14.219, 7.872], [9.452, 14.223, 3.899], [13.199, 2.267, 8.171], [10.945, 14.543, 9.288], [6.295, 10.127, 3.052], [4.235, 1.879, 0.695], [12.151, 10.276, 0.182], [7.436, 4.76, 6.477], [4.646, 5.501, 1.734], [3.51, 3.021, 3.252], [3.203, 9.226, 6.504], [10.408, 0.011, 14.771]], "Ge": [[10.292, 12.167, 11.526], [3.806, 8.443, 10.554], [1.074, 4.153, 5.803], [13.405, 7.281, 13.234], [14.57, 4.192, 14.31], [1.909, 14.662, 11.172]], "Te": [[2.436, 10.665, 10.171], [7.756, 12.095, 4.54], [6.582, 13.752, 1.797], [11.905, 3.944, 0.366], [7.285, 12.36, 9.377], [6.322, 8.853, 10.997], [5.424, 10.466, 13.235], [5.983, 0.569, 13.856], [1.934, 0.435, 1.396], [2.216, 11.83, 6.833], [9.613, 5.221, 8.373], [6.34, 1.068, 4.706], [12.063, 13.144, 13.21], [3.694, 0.143, 4.412], [0.216, 0.109, 7.85], [14.672, 13.159, 10.314], [0.999, 11.171, 13.435], [3.559, 4.805, 5.426], [10.521, 8.805, 10.223], [0.753, 8.24, 5.472], [13.404, 9.786, 12.545], [10.713, 2.717, 9.293], [7.361, 5.88, 12.484], [0.101, 6.76, 0.485], [9.968, 11.135, 1.645], [5.719, 5.683, 8.657], [13.828, 9.551, 7.337], [4.136, 3.145, 8.547], [8.651, 1.866, 13.483], [12.219, 1.352, 1.558], [10.952, 6.953, 14.139], [8.452, 12.792, 14.771], [14.394, 12.066, 0.959], [4.545, 11.651, 1.461], [5.637, 10.352, 7.903], [14.768, 0.589, 14.175], [3.281, 7.092, 8.356], [2.59, 7.403, 12.577], [4.138, 4.961, 12.24], [0.429, 8.636, 9.563], [11.847, 12.781, 3.188], [14.575, 4.747, 7.997], [14.713, 5.415, 3.802], [12.752, 0.382, 11.321], [9.57, 1.848, 2.595], [9.266, 6.858, 2.467], [9.566, 3.049, 5.187], [8.754, 14.25, 11.072], [11.404, 9.869, 4.426], [12.643, 1.949, 5.338], [10.48, 14.087, 6.645], [6.305, 2.871, 2.576], [5.097, 2.02, 11.567], [12.711, 8.335, 2.301], [3.216, 0.218, 8.893], [11.616, 11.544, 9.367], [9.331, 10.022, 12.556], [0.712, 1.583, 5.225], [0.867, 3.124, 2.206], [6.482, 5.58, 3.947], [3.045, 13.519, 13.275], [11.264, 3.033, 12.331], [5.046, 12.382, 5.894], [5.449, 8.223, 4.873], [7.675, 8.713, 1.103], [10.118, 6.207, 11.545], [7.543, 2.528, 10.322], [8.037, 4.364, 14.674], [2.952, 9.113, 1.331], [5.144, 7.762, 0.02], [12.022, 4.605, 4.6], [2.994, 4.23, 14.725], [1.087, 2.208, 12.044], [7.72, 8.721, 6.836], [6.866, 1.979, 7.604], [4.998, 12.541, 11.235], [10.148, 7.411, 5.239], [9.38, 11.399, 6.773], [13.787, 5.373, 11.59], [13.152, 13.378, 5.844], [0.201, 10.161, 3.048], [1.302, 12.726, 4.392], [1.874, 4.29, 9.906], [11.714, 7.153, 7.849], [3.035, 7.117, 3.494]]}}, "structure_relaxed_by_dft": {"cubic_cell_side_angstrom": 14.984, "positions_angstrom": {"Ag": [[5.947, 14.456, 7.961], [9.466, 14.444, 4.003], [13.086, 2.048, 8.092], [11.196, 0.118, 9.426], [6.295, 10.38, 3.214], [4.235, 1.772, 0.761], [12.371, 10.15, 0.424], [7.438, 4.969, 6.408], [4.684, 5.86, 1.562], [3.54, 3.593, 3.134], [3.238, 9.346, 6.871], [10.395, 14.909, 14.955]], "Ge": [[10.461, 12.375, 11.582], [4.031, 8.672, 10.681], [1.064, 4.0, 5.963], [13.512, 7.351, 13.168], [0.081, 3.828, 14.699], [1.955, 0.027, 11.111]], "Te": [[2.474, 10.737, 10.223], [7.797, 12.314, 4.729], [6.691, 13.98, 1.637], [12.266, 3.769, 0.342], [7.419, 12.586, 9.434], [6.554, 9.153, 11.228], [5.474, 10.968, 13.028], [5.961, 0.345, 14.08], [1.927, 0.441, 1.59], [2.143, 11.931, 6.974], [9.631, 5.424, 8.372], [6.17, 1.025, 4.763], [12.174, 13.47, 13.259], [3.529, 0.207, 4.573], [14.85, 14.866, 7.862], [14.883, 13.415, 10.362], [0.921, 11.241, 13.68], [3.614, 4.416, 5.875], [10.586, 8.946, 10.381], [0.866, 8.272, 5.802], [13.519, 9.973, 12.862], [10.881, 3.108, 9.406], [7.531, 5.917, 12.969], [0.275, 6.679, 0.028], [10.395, 10.93, 2.243], [6.113, 5.819, 8.808], [14.186, 9.457, 7.724], [4.425, 3.071, 8.761], [8.462, 1.735, 13.779], [12.407, 1.189, 1.446], [11.23, 7.016, 14.445], [8.824, 12.655, 0.309], [14.604, 12.07, 1.05], [4.655, 12.013, 1.687], [5.681, 10.538, 7.91], [14.954, 0.631, 14.535], [3.598, 7.068, 8.59], [2.777, 7.613, 12.728], [4.19, 5.031, 12.301], [0.531, 8.522, 10.035], [11.949, 13.13, 3.158], [14.769, 4.434, 8.194], [14.934, 5.497, 4.065], [12.927, 0.66, 11.608], [9.622, 1.87, 2.706], [8.863, 6.918, 2.541], [9.56, 3.216, 5.213], [8.949, 14.43, 11.04], [12.063, 9.36, 4.303], [12.763, 1.914, 5.245], [10.633, 14.342, 6.832], [6.204, 2.849, 2.655], [5.268, 2.241, 11.515], [13.405, 7.81, 2.002], [3.226, 0.35, 8.765], [11.672, 11.51, 9.4], [9.513, 10.274, 12.744], [0.597, 1.475, 5.176], [0.877, 3.233, 2.351], [6.526, 5.936, 3.819], [3.036, 13.941, 13.242], [11.618, 3.139, 12.494], [5.015, 12.652, 5.994], [5.412, 8.4, 4.95], [7.641, 9.009, 1.19], [10.139, 6.256, 11.924], [7.902, 2.689, 10.409], [8.165, 4.225, 0.072], [2.882, 9.362, 1.448], [5.162, 8.13, 14.902], [12.078, 4.618, 4.734], [3.268, 4.237, 14.828], [1.077, 2.34, 12.068], [7.791, 9.005, 6.851], [7.044, 2.019, 7.737], [5.105, 12.969, 11.049], [10.328, 7.484, 5.463], [9.548, 11.643, 6.881], [13.54, 6.121, 10.894], [13.218, 13.374, 5.844], [0.216, 10.203, 3.181], [1.107, 12.662, 4.483], [1.933, 4.341, 10.156], [11.867, 7.282, 7.953], [3.066, 7.39, 3.397]]}}, "run_times": ["melt and quench on the learned potential PET-MAD-S 1.6 (with VASP's single points, to correct its pressure), 6 runs (97 to 104 atoms): 3,637 to 4,721 s each on 4 vCPUs (Intel Xeon).", "r²SCAN+rVV10 relaxation in VASP, 6 runs (97 to 104 atoms): 963 to 2,009 s each on 16 vCPUs (AMD EPYC, Intel Xeon).", "a step, with no result, 4 runs: 76 to 160 s each on 16 vCPUs (AMD EPYC, Intel Xeon).", "r²SCAN+rVV10 elastic constants in VASP, 6 runs (97 to 104 atoms): 1,169 to 1,635 s each on 16 vCPUs (AMD EPYC, Intel Xeon).", "HSE06 levels in VASP, 4 runs (97 to 104 atoms): 201 to 278 s each on 16 vCPUs (AMD EPYC, Intel Xeon).", "r²SCAN optical spectrum in VASP, 4 runs (97 to 104 atoms): 407 to 927 s each on 16 vCPUs (AMD EPYC, Intel Xeon)."]}